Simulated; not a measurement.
{"material": "amorphous SiO₂/largely crystalline HfO₂ with an oxide layer of Ra", "family": "dipole layers between amorphous silica and largely crystalline hafnia", "design": {"dopant": "Ra", "codopant": null, "share": 50}, "added_cations_1e14_per_cm2": {"Ra": 7.26}, "method": "Learned potentials made this structure. NEP89 quenched the two films, and PET-MAD relaxed them, and then, with every mass set to 25 u, melted the middle of the stack at 5000 K, held it at 3200 K for 4.5 ps, cooled it to 1400 K in 9 ps and then to 100 K, and relaxed it. r²SCAN at 500 eV (PAW, Γ point, dipole correction) then relaxed it for up to 12 steps, towards 0.12 eV/Å. Atoms tagged 0 stayed where the potentials put them, and those tagged 2 moved as one body. The undoped stacks' and crystalline oxides' values were calculated beforehand in the DFT code, with the same PAW files. A threshold shift is the vacuum step of a blank, which is the same stack with a layer of HfO₂, less this stack's.", "check_against_measurements": "This method missed its check: for six elements, differences between mean shifts were 0.32 V off, where 0.25 was allowed and predicting no change gives 0.44. That supports a large change's direction, and not its size. The other quantities are unchecked. No measured shift was compared for Ra.", "limits": "There is no silicon channel, gate metal or fixed charge, and the layer was put at the interface by hand. The potentials have no explicit long-range electrostatics. PET-MAD's energies favour large dipoles more than r²SCAN's do, so it probably exaggerates differences between layers. The slab's free faces can set its gap. The melt's height is fixed by an assumed volume for each oxide, which the added thickness mostly repeats.", "note": "This is one small glass. Its step scatters from glass to glass by 0.6 to 1.2 V, depending on the layer, so only the mean of many is a prediction. A state's shares are as the DFT code divides it among the atoms, and another division would give other shares.", "zero_of_the_shifts": "The blank only adds HfO₂ to HfO₂, which should shift nothing, yet its vacuum step lies 0.26 ± 0.05 V from that of the stack with no layer, for an unknown cause. So the zero of these shifts is unsure by about that much, and those from the blank were mostly more negative than the measured ones.", "threshold_shift_of_all_cells_V": {"mean": -1.057, "standard_error": 0.083, "cells": 127, "mean_from_the_stack_with_no_layer": -0.793}, "r2SCAN": {"vacuum_step_hafnia_less_silica_eV": -1.142, "slab_gap_eV": 3.335, "highest_filled_state_shares": {"O": 0.95, "Si": 0.0, "Hf": 0.02, "Ra": 0.03}, "lowest_empty_state_shares": {"O": 0.43, "Si": 0.0, "Hf": 0.57, "Ra": 0.01}, "threshold_shift_V": 0.226, "largest_force_left_eV_per_angstrom": 0.061, "dopants": {"Ra": {"effective_coordination_number": 6.0, "oxygen_bond_angstrom": 2.807, "share_of_its_oxygens_on_Si": 0.49, "share_of_its_oxygens_on_Hf": 0.6}}, "Si_O_Si_bridges": 43, "oxygens_on_one_Si": 10, "O_O_bonds": 0}, "structure_from_the_learned_potentials": {"cell_angstrom": [10.5, 10.5, 31.0], "elements": "O O O O O O O O O O Si O O Si O Si O Si Si Si O O Si O Si Si O O O O O O O O O Si Si Si Si O O O O Si Si Si Si O O O O O O Si O Si Si Si O Si Si O O O Si O O O O O O O O O Hf O O Hf O O O O Hf Hf O Hf Hf O O O O O O O Hf Hf Hf O O O Hf O O O O Hf O O O O O Hf Hf O O O O Hf O O O Hf Hf O O Hf Hf O O O Hf O Hf O O Hf Hf O Hf O Hf O O O O Ra O Ra Ra O O Ra O Ra O Ra O Ra O Ra", "tags": "1111110101100110011011001100011111101000000011001010110101000101010000002122121222221111211211111221122111122212122222112121221122222111112122111111111111111111", "positions_angstrom": [[2.068, 6.368, 12.112], [3.961, 4.605, 12.67], [9.583, 10.227, 11.226], [1.45, 0.49, 10.305], [10.073, 5.22, 11.493], [0.506, 5.444, 13.984], [4.453, 9.65, 7.218], [9.798, 0.513, 13.736], [8.537, 1.467, 6.77], [8.306, 7.088, 10.923], [3.484, 5.755, 11.666], [7.376, 3.233, 5.457], [0.946, 4.693, 7.459], [3.934, 2.942, 12.744], [5.756, 0.141, 11.07], [6.876, 3.673, 9.38], [5.668, 2.308, 6.982], [5.993, 0.858, 12.533], [1.679, 2.044, 10.79], [7.638, 4.477, 6.498], [7.64, 4.584, 10.495], [6.977, 2.116, 9.847], [7.037, 1.801, 6.242], [3.736, 7.984, 9.278], [0.767, 1.375, 13.751], [0.005, 10.327, 9.928], [4.227, 7.091, 6.871], [0.634, 2.072, 7.05], [2.06, 8.692, 7.352], [1.805, 0.226, 14.098], [3.423, 2.657, 14.215], [3.47, 5.47, 10.06], [7.621, 1.108, 12.596], [0.753, 2.137, 12.197], [10.294, 7.567, 12.554], [10.15, 5.696, 7.482], [4.708, 7.06, 17.498], [1.544, 3.213, 7.788], [5.978, 0.838, 9.629], [6.539, 0.26, 5.865], [0.088, 8.867, 9.184], [5.784, 6.479, 8.847], [7.687, 3.846, 7.996], [4.573, 2.698, 8.108], [8.639, 7.52, 12.458], [4.533, 6.717, 9.833], [0.469, 8.68, 7.602], [9.09, 5.178, 6.357], [4.712, 6.884, 11.491], [5.279, 3.87, 9.022], [8.136, 9.032, 12.841], [10.352, 9.984, 6.826], [3.131, 2.433, 11.413], [8.798, 0.016, 12.58], [9.738, 0.863, 8.957], [0.527, 6.096, 12.539], [5.798, 6.813, 7.24], [8.881, 5.652, 10.424], [4.536, 1.378, 9.064], [9.944, 0.983, 7.356], [3.575, 8.362, 7.688], [3.795, 7.897, 16.433], [6.461, 5.6, 6.411], [5.421, 10.474, 13.719], [6.073, 9.755, 7.082], [5.462, 2.41, 12.533], [9.519, 5.755, 8.976], [6.605, 8.215, 6.93], [3.15, 3.108, 7.447], [6.627, 10.364, 8.497], [1.504, 2.949, 9.376], [10.481, 7.232, 7.085], [4.645, 1.367, 23.726], [1.313, 6.784, 17.065], [1.143, 8.088, 25.115], [1.14, 9.342, 23.532], [9.917, 0.18, 21.862], [6.392, 5.504, 24.015], [4.732, 2.191, 18.464], [1.145, 6.617, 23.728], [6.391, 4.129, 25.485], [8.139, 9.344, 23.532], [9.892, 5.505, 24.015], [4.645, 2.837, 25.117], [6.033, 10.082, 17.387], [0.845, 4.321, 21.092], [1.092, 1.277, 21.392], [2.248, 5.798, 21.765], [8.142, 6.62, 23.725], [8.472, 5.969, 19.457], [6.727, 5.055, 21.727], [1.146, 4.091, 23.535], [10.238, 2.712, 21.195], [1.588, 9.793, 17.185], [3.745, 1.654, 20.154], [1.298, 7.627, 21.639], [6.48, 1.062, 18.584], [2.894, 1.689, 25.543], [2.892, 4.13, 25.494], [9.451, 8.022, 17.832], [6.962, 2.929, 21.734], [9.888, 1.69, 25.542], [2.894, 6.94, 25.543], [6.662, 8.09, 21.203], [7.634, 1.978, 17.31], [2.236, 8.208, 18.062], [9.33, 5.02, 16.793], [6.392, 9.38, 25.491], [8.143, 1.372, 23.717], [4.643, 6.619, 23.724], [2.991, 0.46, 21.9], [9.89, 0.254, 24.016], [8.235, 9.694, 21.269], [6.391, 6.938, 25.542], [9.892, 6.94, 25.541], [4.649, 9.343, 23.53], [4.64, 4.092, 23.534], [2.892, 0.254, 24.015], [3.145, 8.262, 21.509], [9.486, 8.097, 21.386], [1.142, 1.367, 23.732], [4.876, 9.233, 21.407], [4.644, 8.088, 25.115], [7.967, 10.12, 19.3], [2.893, 9.381, 25.484], [8.143, 2.838, 25.111], [7.614, 8.77, 17.534], [5.146, 2.746, 21.158], [8.143, 4.096, 23.529], [6.397, 1.687, 25.54], [8.142, 8.089, 25.116], [9.891, 4.132, 25.487], [6.395, 0.252, 24.015], [1.167, 7.575, 19.686], [1.782, 0.986, 19.571], [10.152, 6.155, 18.167], [8.184, 6.524, 21.27], [0.734, 4.736, 19.188], [1.143, 2.84, 25.12], [6.532, 0.229, 21.925], [2.894, 5.502, 24.02], [9.888, 9.382, 25.488], [9.932, 5.612, 21.914], [2.41, 3.022, 21.064], [4.123, 7.689, 18.911], [2.385, 4.639, 15.677], [4.835, 10.465, 19.895], [3.785, 0.529, 15.814], [4.295, 5.32, 20.365], [7.551, 2.471, 20.012], [8.014, 6.514, 13.518], [8.846, 3.945, 14.218], [6.326, 7.223, 17.288], [0.088, 8.555, 15.232], [8.061, 9.066, 15.727], [10.263, 1.437, 17.781], [0.505, 2.474, 14.933], [7.009, 4.406, 17.879], [4.44, 5.464, 17.483], [5.959, 8.018, 14.375]]}, "structure_after_r2SCAN": {"cell_angstrom": [10.5, 10.5, 31.0], "elements": "O O O O O O O O O O Si O O Si O Si O Si Si Si O O Si O Si Si O O O O O O O O O Si Si Si Si O O O O Si Si Si Si O O O O O O Si O Si Si Si O Si Si O O O Si O O O O O O O O O Hf O O Hf O O O O Hf Hf O Hf Hf O O O O O O O Hf Hf Hf O O O Hf O O O O Hf O O O O O Hf Hf O O O O Hf O O O Hf Hf O O Hf Hf O O O Hf O Hf O O Hf Hf O Hf O Hf O O O O Ra O Ra Ra O O Ra O Ra O Ra O Ra O Ra", "tags": "1111110101100110011011001100011111101000000011001010110101000101010000002122121222221111211211111221122111122212122222112121221122222111112122111111111111111111", "positions_angstrom": [[1.976, 6.337, 11.982], [3.857, 4.566, 12.613], [9.469, 10.204, 11.175], [1.411, 0.466, 10.303], [10.017, 5.183, 11.468], [0.457, 5.408, 13.928], [4.453, 9.65, 7.218], [9.709, 0.411, 13.675], [8.537, 1.467, 6.77], [8.251, 7.083, 10.868], [3.395, 5.698, 11.594], [7.376, 3.233, 5.457], [0.946, 4.693, 7.459], [3.872, 2.906, 12.744], [5.737, 0.111, 11.037], [6.876, 3.673, 9.38], [5.668, 2.308, 6.982], [5.905, 0.839, 12.51], [1.611, 2.023, 10.788], [7.638, 4.477, 6.498], [7.619, 4.581, 10.486], [6.983, 2.113, 9.828], [7.037, 1.801, 6.242], [3.736, 7.984, 9.278], [0.675, 1.256, 13.636], [-0.035, 10.312, 9.942], [4.227, 7.091, 6.871], [0.634, 2.072, 7.05], [2.06, 8.692, 7.352], [1.75, 0.121, 13.796], [3.406, 2.615, 14.217], [3.434, 5.45, 9.975], [7.537, 1.067, 12.599], [0.609, 2.124, 12.129], [10.192, 7.531, 12.526], [10.15, 5.696, 7.482], [4.513, 6.863, 17.487], [1.544, 3.213, 7.788], [5.978, 0.838, 9.629], [6.539, 0.26, 5.865], [0.088, 8.867, 9.184], [5.784, 6.479, 8.847], [7.687, 3.846, 7.996], [4.573, 2.698, 8.108], [8.533, 7.464, 12.429], [4.51, 6.696, 9.821], [0.469, 8.68, 7.602], [9.09, 5.178, 6.357], [4.644, 6.824, 11.475], [5.279, 3.87, 9.022], [8.001, 8.969, 12.781], [10.352, 9.984, 6.826], [3.043, 2.386, 11.432], [8.681, -0.062, 12.546], [9.738, 0.863, 8.957], [0.463, 6.078, 12.505], [5.798, 6.813, 7.24], [8.85, 5.653, 10.41], [4.536, 1.378, 9.064], [9.944, 0.983, 7.356], [3.575, 8.362, 7.688], [3.547, 7.658, 16.449], [6.461, 5.6, 6.411], [5.274, 10.465, 13.652], [6.073, 9.755, 7.082], [5.396, 2.397, 12.458], [9.519, 5.755, 8.976], [6.605, 8.215, 6.93], [3.15, 3.108, 7.447], [6.627, 10.364, 8.497], [1.504, 2.949, 9.376], [10.481, 7.232, 7.085], [4.198, 0.948, 23.45], [1.021, 6.568, 16.898], [0.696, 7.669, 24.84], [0.693, 8.922, 23.257], [9.471, -0.204, 21.614], [5.944, 5.084, 23.74], [4.317, 1.905, 18.297], [0.698, 6.197, 23.452], [5.944, 3.709, 25.21], [7.692, 8.924, 23.257], [9.445, 5.086, 23.74], [4.197, 2.417, 24.842], [5.662, 9.823, 17.201], [0.485, 3.935, 20.857], [0.649, 0.891, 21.109], [1.852, 5.403, 21.551], [7.695, 6.2, 23.45], [8.181, 5.492, 19.201], [6.316, 4.703, 21.475], [0.698, 3.671, 23.26], [9.816, 2.356, 20.913], [1.383, 9.485, 17.099], [3.34, 1.27, 19.969], [0.888, 7.233, 21.408], [6.125, 0.833, 18.349], [2.447, 1.269, 25.267], [2.445, 3.71, 25.218], [9.043, 7.602, 17.639], [6.661, 2.645, 21.423], [9.441, 1.271, 25.267], [2.447, 6.521, 25.268], [6.336, 7.642, 20.843], [7.214, 1.702, 17.025], [1.996, 7.927, 17.939], [9.254, 4.542, 16.636], [5.945, 8.961, 25.215], [7.696, 0.952, 23.441], [4.196, 6.199, 23.448], [2.496, 0.086, 21.652], [9.443, -0.165, 23.741], [7.82, 9.272, 21.007], [5.944, 6.518, 25.267], [9.445, 6.52, 25.266], [4.201, 8.924, 23.255], [4.192, 3.672, 23.259], [2.445, -0.165, 23.74], [2.692, 7.911, 21.303], [9.102, 7.687, 21.138], [0.694, 0.947, 23.457], [4.5, 8.716, 20.999], [4.197, 7.668, 24.84], [7.608, 9.888, 19.098], [2.446, 8.962, 25.209], [7.695, 2.419, 24.836], [7.338, 8.592, 17.36], [4.851, 2.265, 20.984], [7.695, 3.676, 23.254], [5.95, 1.268, 25.264], [7.694, 7.669, 24.841], [9.444, 3.712, 25.211], [5.948, -0.168, 23.739], [0.781, 7.172, 19.462], [1.373, 0.724, 19.315], [9.908, 5.835, 17.968], [7.812, 6.113, 20.956], [0.495, 4.313, 18.939], [0.695, 2.42, 24.844], [6.087, -0.311, 21.657], [2.446, 5.082, 23.744], [9.44, 8.962, 25.212], [9.519, 5.183, 21.664], [2.031, 2.647, 20.918], [3.995, 7.46, 18.956], [2.102, 4.389, 15.715], [4.396, 10.103, 19.666], [3.492, 0.353, 15.729], [3.914, 4.824, 20.165], [7.196, 2.325, 19.66], [7.887, 6.433, 13.443], [8.82, 3.786, 13.918], [6.087, 7.007, 17.102], [-0.156, 8.467, 15.181], [7.822, 8.997, 15.6], [9.845, 1.82, 17.627], [0.447, 2.31, 14.854], [6.676, 4.193, 17.418], [4.19, 5.275, 17.491], [5.735, 7.996, 14.235]]}, "run_times": ["melt and quench of 2 cells with the learned potential PET-MAD, 64 runs (160 atoms): 1,939 to 7,159 s each on 4 vCPUs (AMD EPYC, Intel Xeon).", "r²SCAN relaxation, 127 runs (160 atoms): 325 to 2,593 s each on 16 vCPUs (AMD EPYC, Intel Xeon).", "HSE06 single point, 4 runs (160 atoms): 514 to 801 s each on 16 vCPUs (AMD EPYC, Intel Xeon)."]}